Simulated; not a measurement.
{"subject": "A step of wet etching: the Si–O bond of Si(OH)₃–OGa(OH)₂(H₂O), attacked in water by OH⁻, with 3 further water molecules", "context": "The cluster is a free molecule that stands for one site of a silicate of Ga, with no lattice to hold it. A metal starts with at most four neighbours here, fewer than it has in many solids, and so may react far more easily than its film. Its levels include its uptake of water, which is taken to be fast, so they aren't like for like with a nonmetal's. It can take up only the case's own few waters, which it shares with any second metal, so it may still have too few. The etchant is met in TMAH, KOH and ammonia baths. Clusters and etchants are crossed systematically, so this needn't be a workable etch, and one step's rate isn't a film's etch rate.", "cluster_smiles": "[OH][Ga]([OH])(<-[OH2])[O:2][Si:1](O)(O)O", "etchant_smiles": "[OH-:3]", "numbered_atoms": "1 is the centre, 2 leaves it, and 3 or an atom like it attacks. Protons on N, O, S and halogens are free to move, so the names are of the starting forms.", "total_charge": -1, "method": {"search": "A learned potential (OrbMol-v2), with a correction for the solvent that we fitted to DFT, searched at random for the complexes, intermediates and saddles, with protons passing directly or by way of the other molecules. It kept only paths on which the named etchant breaks the named bond, though a water may bind the centre too, and which leave the cluster's other bonds whole. So an attack by another of the molecules, on another bond or on a capping group may be faster. It also left out structures with a further bridge to a metal, which can be much lower. Most of that search ran on a quicker network that we taught to copy the potential, which then refined the lowest. A second search tried more of the waters on each metal, and other ways of sharing them and their protons, at the minima and saddles of the likelier paths, and a third did so again at those that then seemed to decide the barrier. DFT converged those that seemed clearly lower, and ωB97M-V chose among them. B3LYP-D4 binds each of a metal's ligands about 10 kJ/mol more weakly than ωB97M-V. That, and its liking for H₃O⁺, were then allowed for in choosing those forms, the paths and the side wells. All structures are closed shells, so no path by way of radicals, or of the solid's own electrons and holes, was searched.", "structures_and_vibrations": "B3LYP-D4 in PySCF, in a C-PCM continuum of water with SMD's radii (but at least 2 Å for metals), then converged the lowest candidates, followed each saddle downhill to both its ends by relaxations in short steps, and gave the vibrations, by differences of its forces. Its basis is def2-SVP on H to F, and def2-TZVP on heavier atoms without the main groups' f functions, with diffuse functions on N, chalcogens and halogens. Every structure, vibration and energy here is from DFT or beyond. ", "energies": "Final energies are single points by PySCF, in the def2-TZVPD basis with density fitting, in SMD's continuum of water at 25 °C, with SMD18's radii for Br and I and at least 2 Å for each metal. Elements past Kr have def2's scalar-relativistic core potentials, and there is no other relativity, no spin–orbit coupling and no counterpoise correction. The second continuum is C-PCM, with 1.2 times the van der Waals radii (1.32 Å for H, and at least 2.4 Å for metals) and no surface tensions. The values in a vacuum are on the same structures. There most ions with two or more negative charges don't bind their last electrons, which only the basis holds in. CCSD(T) is a composite estimate of its basis limit in a vacuum, with ωB97M-V's solvation energy added: Hartree–Fock in quadruple zeta, MP2's correlation extrapolated from triple and quadruple zeta (both by PySCF), and Psi4's DLPNO-CCSD(T) less its local MP2 in triple zeta, with its normal cut-offs, but for a tight one on pairs and looser ones on triples. The bases are jun-cc-pV(n+d)Z for H, B to F and Al to Cl, cc-pwCVnZ for the d block, and aug-cc-pwCVnZ less its highest diffuse shell for the heavier p block, with core potentials from Cu on. The d block's outer cores and the heavier p block's d shells are correlated, and other cores are frozen. On 14 small reactions of ours, the local approximation was 0.014 eV (0.6% of their mean size) from canonical CCSD(T) on average, and at most 0.04 eV (3%), and bound every complex a little too weakly.", "charges_and_bond_orders": "Charges, Wiberg's bond orders (both in intrinsic atomic orbitals) and frontier levels are ωB97M-V's in SMD. Atoms are numbered by their lines in that point's own structure, and angles are in degrees.", "free_energies": "A free energy adds to each method's energy the zero-point and thermal terms of a rigid rotor and harmonic oscillator, with Grimme's free-rotor entropy for soft modes, at 1 mol/L. Each state is the lowest arrangement that was found for it, with no symmetry number or entropy of conformers, so values are for one bond. Changes of conformer and of hydrogen bonds, the moves of protons away from an intermediate's centre or within the reactants' and products' complexes, and a metal's uptake of water are all taken to be fast.", "barriers_and_rates": "The barrier is the largest rise in free energy along the path, from the separate reactants, their complex, or any intermediate that is reached before that rise's top. B3LYP-D4, with estimated thermal terms, judges which minima off the path are so reached. But where such a minimum seemed deep enough to raise the barrier, and its way in lay within about 30 kJ/mol of that top, ωB97M-V at 25 °C settles it for all methods. Every method's barrier is along the path that is lowest by ωB97M-V, which needn't be its own lowest. Rates are Eyring's, with no tunnelling or recrossing. The continuum is that of pure water at 25 °C at every temperature, which is a rough stand-in for a hot or concentrated bath, and its own entropy is counted in the energy. Bringing molecules together costs a gas's entropy here, so a barrier from the separate reactants probably grows too fast with temperature, by roughly 15 kJ/mol in 100 K, and these rates give no reliable activation energy."}, "known_errors": "These calculations missed their check against measurements, in every method. On 31 measured rates of molecules in water, ωB97M-V's barriers are 13 kJ/mol (17%) off on average, which is over a hundredfold in rate. It orders 49 of 53 clearly different pairs of molecules' rates rightly, but its differences are about as far off as the measured ones are large. Against 19 etch rates of Si, Ge and their compounds, each taken as one site's barrier, it's 27 kJ/mol (30%) off, and orders only 16 of 21 clear pairs rightly, so it doesn't predict selectivities. Its 22 activation energies are 30 kJ/mol (51%) too low on average. No molecule tested an oxidation, fluoride's attack on Si, or any bond of Si or Ge but Si–O, and nothing tested HfO₂, ZrO₂, a low-k film or any III–V compound but AlN. For Si–O bonds, ωB97M-V's barriers are 13 kJ/mol (19%) too high on average for four methylsiloxanes with H₃O⁺ and OH⁻, but 30 (30%) too low against six etch rates of silica. Water's own path also runs in such a bath, so a barrier above water's doesn't mean that this etchant slows the step. In our own tests, three new searches in place of the one, with an earlier and less thorough way of following them up, moved 102 barriers by 4 kJ/mol (6%) on average, 13 of them by over 10, and by at most 26. Converging and vibrating the structures again in a triple-zeta basis on every atom moved 21 smaller cases' barriers by 1.2 kJ/mol (1.4%) on average, and by at most 4. The forces leave out the grid's response. Adding it, on a finer grid, moved 34 structures' free energies by 0.3 kJ/mol on average (0.4% of a typical barrier), and by at most 3.", "separate_reactants": {"about": "The zero of every level is the cluster alone at 1 mol/L, and the etchant together with its waters at 1 mol/L, each in the continuum. Its metal has taken up no more water there, so the other levels include any that it then binds.", "cluster": {"centre": "Si2", "centre's_charge": 1.95, "centre's_neighbours": [{"atoms": "Si2–O5", "group": "O(Ga), which leaves", "length_ang": 1.601, "bond_order": 0.82, "charge": -1.03, "hydrogen_bonds_accepted": 0}, {"atoms": "Si2–O1", "group": "OH", "length_ang": 1.638, "bond_order": 0.75, "charge": -0.91, "hydrogen_bonds_accepted": 0, "angle_from_the_leaving_atom": 114}, {"atoms": "Si2–O3", "group": "OH", "length_ang": 1.638, "bond_order": 0.75, "charge": -0.91, "hydrogen_bonds_accepted": 0, "angle_from_the_leaving_atom": 115}, {"atoms": "Si2–O4", "group": "OH", "length_ang": 1.662, "bond_order": 0.68, "charge": -0.89, "hydrogen_bonds_accepted": 1, "angle_from_the_leaving_atom": 105}], "highest_filled_eV": -11.0, "lowest_empty_eV": 0.36}, "etchant_with_its_waters": {"molecules": "OH⁻ + 3 H₂O", "highest_filled_eV": -9.85}}, "mechanism": "associative: the centre takes a new group, and the bond breaks afterwards", "lowest_path_found": [{"point": "the reactants' complex", "molecules": "GaSiH₆O₇⁻ + 4 H₂O", "free_energy_at_25_C_kJ_per_mol": {"ωB97M-V": -70.8, "PBE0-D3(BJ)": -70.2, "r²SCAN-D4": -76.8, "LC-ωPBE-D3(BJ)": -63.1, "ωB97M-V in C-PCM": -86.4}, "energy_without_thermal_terms_by_ωB97M-V_kJ_per_mol": -161.8, "centre": "Si6", "centre's_charge": 1.91, "centre's_neighbours": [{"atoms": "Si6–O5", "group": "O(Ga), which leaves", "length_ang": 1.606, "bond_order": 0.82, "charge": -1.03, "hydrogen_bonds_accepted": 0}, {"atoms": "Si6–O7", "group": "OH", "length_ang": 1.646, "bond_order": 0.72, "charge": -0.93, "hydrogen_bonds_accepted": 1, "angle_from_the_leaving_atom": 111}, {"atoms": "Si6–O8", "group": "OH", "length_ang": 1.642, "bond_order": 0.75, "charge": -0.95, "hydrogen_bonds_accepted": 0, "angle_from_the_leaving_atom": 113}, {"atoms": "Si6–O9", "group": "OH", "length_ang": 1.651, "bond_order": 0.72, "charge": -0.92, "hydrogen_bonds_accepted": 0, "angle_from_the_leaving_atom": 111}]}, {"point": "saddle 1", "what": "Between the two ends of its descents, Si6–O11 forms, H22 moves from O11 to O13 and H27 moves from O13 to O5.", "unstable_mode_per_cm": "296i", "that_mode_mostly_changes": ["O11–H22", "O5–H27"], "free_energy_at_25_C_kJ_per_mol": {"ωB97M-V": 33.7, "PBE0-D3(BJ)": 32.6, "r²SCAN-D4": 20.3, "LC-ωPBE-D3(BJ)": 36.1, "ωB97M-V in C-PCM": 22.1}, "energy_without_thermal_terms_by_ωB97M-V_kJ_per_mol": -50.5, "centre": "Si6", "centre's_charge": 1.85, "centre's_neighbours": [{"atoms": "Si6–O5", "group": "O(Ga), which leaves", "length_ang": 1.678, "bond_order": 0.67, "charge": -0.98, "hydrogen_bonds_accepted": 1}, {"atoms": "Si6–O7", "group": "OH", "length_ang": 1.692, "bond_order": 0.68, "charge": -0.93, "hydrogen_bonds_accepted": 0, "angle_from_the_leaving_atom": 116}, {"atoms": "Si6–O8", "group": "OH", "length_ang": 1.76, "bond_order": 0.57, "charge": -0.93, "hydrogen_bonds_accepted": 1, "angle_from_the_leaving_atom": 95}, {"atoms": "Si6–O9", "group": "OH", "length_ang": 1.69, "bond_order": 0.69, "charge": -0.93, "hydrogen_bonds_accepted": 0, "angle_from_the_leaving_atom": 120}, {"atoms": "Si6–O11", "group": "OH", "length_ang": 1.867, "bond_order": 0.47, "charge": -0.86, "hydrogen_bonds_accepted": 1, "angle_from_the_leaving_atom": 89}], "other_changing_bonds": [{"atoms": "O5–H27", "length_ang": 1.444, "bond_order": 0.22}, {"atoms": "O11–H22", "length_ang": 1.407, "bond_order": 0.27}, {"atoms": "O13–H22", "length_ang": 1.079, "bond_order": 0.57}, {"atoms": "O13–H27", "length_ang": 1.061, "bond_order": 0.6}]}, {"point": "intermediate 1", "what": "an adduct", "molecules": "GaSiH₈O₈⁻ + 3 H₂O", "free_energy_at_25_C_kJ_per_mol": {"ωB97M-V": -23.1, "PBE0-D3(BJ)": -14.9, "r²SCAN-D4": -24.3, "LC-ωPBE-D3(BJ)": -15.5, "ωB97M-V in C-PCM": -36.0}, "energy_without_thermal_terms_by_ωB97M-V_kJ_per_mol": -114.2, "centre": "Si6", "centre's_charge": 1.88, "centre's_neighbours": [{"atoms": "Si6–O5", "group": "OH(Ga), which leaves", "length_ang": 1.845, "bond_order": 0.44, "charge": -0.84, "hydrogen_bonds_accepted": 0}, {"atoms": "Si6–O7", "group": "OH", "length_ang": 1.683, "bond_order": 0.69, "charge": -0.93, "hydrogen_bonds_accepted": 0, "angle_from_the_leaving_atom": 90}, {"atoms": "Si6–O8", "group": "OH", "length_ang": 1.696, "bond_order": 0.66, "charge": -0.89, "hydrogen_bonds_accepted": 1, "angle_from_the_leaving_atom": 87}, {"atoms": "Si6–O9", "group": "OH", "length_ang": 1.684, "bond_order": 0.66, "charge": -0.88, "hydrogen_bonds_accepted": 0, "angle_from_the_leaving_atom": 84}, {"atoms": "Si6–O12", "group": "OH", "length_ang": 1.738, "bond_order": 0.61, "charge": -0.96, "hydrogen_bonds_accepted": 0, "angle_from_the_leaving_atom": 175}]}, {"point": "saddle 2", "what": "Between the two ends of its descents, Si6–O5 breaks.", "unstable_mode_per_cm": "149i", "that_mode_mostly_changes": ["O5–Si6"], "free_energy_at_25_C_kJ_per_mol": {"ωB97M-V": -13.7, "PBE0-D3(BJ)": -7.9, "r²SCAN-D4": -16.1, "LC-ωPBE-D3(BJ)": -4.0, "ωB97M-V in C-PCM": -27.3}, "energy_without_thermal_terms_by_ωB97M-V_kJ_per_mol": -102.3, "centre": "Si6", "centre's_charge": 1.89, "centre's_neighbours": [{"atoms": "Si6–O5", "group": "OH(Ga), which leaves", "length_ang": 2.251, "bond_order": 0.23, "charge": -0.87, "hydrogen_bonds_accepted": 0}, {"atoms": "Si6–O7", "group": "OH", "length_ang": 1.658, "bond_order": 0.72, "charge": -0.92, "hydrogen_bonds_accepted": 0, "angle_from_the_leaving_atom": 81}, {"atoms": "Si6–O8", "group": "OH", "length_ang": 1.639, "bond_order": 0.77, "charge": -0.94, "hydrogen_bonds_accepted": 0, "angle_from_the_leaving_atom": 86}, {"atoms": "Si6–O9", "group": "OH", "length_ang": 1.676, "bond_order": 0.68, "charge": -0.89, "hydrogen_bonds_accepted": 1, "angle_from_the_leaving_atom": 81}, {"atoms": "Si6–O13", "group": "OH", "length_ang": 1.693, "bond_order": 0.65, "charge": -0.95, "hydrogen_bonds_accepted": 0, "angle_from_the_leaving_atom": 174}]}, {"point": "the products' complex", "molecules": "GaH₄O₄⁻ + SiH₄O₄ + 3 H₂O", "free_energy_at_25_C_kJ_per_mol": {"ωB97M-V": -56.0, "PBE0-D3(BJ)": -57.5, "r²SCAN-D4": -63.2, "LC-ωPBE-D3(BJ)": -50.3, "ωB97M-V in C-PCM": -67.0}, "energy_without_thermal_terms_by_ωB97M-V_kJ_per_mol": -140.7, "centre": "Si6", "centre's_charge": 1.93, "centre's_neighbours": [{"atoms": "Si6–O5", "group": "OH(Ga), which leaves", "length_ang": 3.499, "bond_order": 0, "charge": -0.88, "hydrogen_bonds_accepted": 1}, {"atoms": "Si6–O7", "group": "OH", "length_ang": 1.638, "bond_order": 0.75, "charge": -0.92, "hydrogen_bonds_accepted": 0}, {"atoms": "Si6–O8", "group": "OH", "length_ang": 1.638, "bond_order": 0.74, "charge": -0.94, "hydrogen_bonds_accepted": 1}, {"atoms": "Si6–O9", "group": "OH", "length_ang": 1.637, "bond_order": 0.75, "charge": -0.95, "hydrogen_bonds_accepted": 0}, {"atoms": "Si6–O13", "group": "OH", "length_ang": 1.637, "bond_order": 0.76, "charge": -0.95, "hydrogen_bonds_accepted": 0}]}], "barrier": {"at_25_C_kJ_per_mol": {"ωB97M-V": 104.4, "PBE0-D3(BJ)": 102.8, "r²SCAN-D4": 97.1, "LC-ωPBE-D3(BJ)": 99.2, "ωB97M-V in C-PCM": 108.5}, "range_over_the_methods_kJ_per_mol": 11.4, "that_range_as_percent_of_ωB97M-V's_barrier": 11, "by_ωB97M-V_it_runs": "from the reactants' complex to saddle 1", "its_parts_by_ωB97M-V_kJ_per_mol": {"energy_in_a_vacuum": 141.6, "the_continuum": -30.3, "zero_point_energy": -9.2, "thermal_enthalpy": -2.9, "minus_T_times_entropy": 5.3}, "the_same_rise_by_the_structures'_B3LYP-D4_kJ_per_mol": 113.9}, "rates": [{"celsius": 25, "barrier_by_ωB97M-V_kJ_per_mol": 104.4, "log10_of_the_rate_per_second_with_1_mol_per_L_of_etchant": {"ωB97M-V": -5.5, "PBE0-D3(BJ)": -5.2, "r²SCAN-D4": -4.2, "LC-ωPBE-D3(BJ)": -4.6, "ωB97M-V in C-PCM": -6.2}}, {"celsius": 80, "barrier_by_ωB97M-V_kJ_per_mol": 105.6, "log10_of_the_rate_per_second_with_1_mol_per_L_of_etchant": {"ωB97M-V": -2.7, "PBE0-D3(BJ)": -2.5, "r²SCAN-D4": -1.7, "LC-ωPBE-D3(BJ)": -2.0, "ωB97M-V in C-PCM": -3.3}}], "another_path": {"mechanism": "associative: the centre takes a new group, and the bond breaks afterwards", "points": ["the reactants' complex", {"point": "saddle 3", "what": "Between the two ends of its descents, Si6–O10 forms and H22 moves from O10 to O11.", "unstable_mode_per_cm": "603i", "that_mode_mostly_changes": ["O10–H22", "O11–H22"], "free_energy_at_25_C_kJ_per_mol": {"ωB97M-V": 1.2, "PBE0-D3(BJ)": 1.9, "r²SCAN-D4": -7.4, "LC-ωPBE-D3(BJ)": 3.8, "ωB97M-V in C-PCM": -7.9}, "energy_without_thermal_terms_by_ωB97M-V_kJ_per_mol": -77.1, "note": "By ωB97M-V, with the thermal terms, it lies under a neighbouring minimum, and so is no barrier from that side.", "centre": "Si6", "centre's_charge": 1.86, "centre's_neighbours": [{"atoms": "Si6–O5", "group": "O(Ga), which leaves", "length_ang": 1.655, "bond_order": 0.71, "charge": -1.01, "hydrogen_bonds_accepted": 1}, {"atoms": "Si6–O7", "group": "OH", "length_ang": 1.761, "bond_order": 0.58, "charge": -0.96, "hydrogen_bonds_accepted": 0, "angle_from_the_leaving_atom": 95}, {"atoms": "Si6–O8", "group": "OH", "length_ang": 1.687, "bond_order": 0.69, "charge": -0.93, "hydrogen_bonds_accepted": 0, "angle_from_the_leaving_atom": 122}, {"atoms": "Si6–O9", "group": "OH", "length_ang": 1.706, "bond_order": 0.64, "charge": -0.9, "hydrogen_bonds_accepted": 1, "angle_from_the_leaving_atom": 118}, {"atoms": "Si6–O10", "group": "OH", "length_ang": 1.869, "bond_order": 0.43, "charge": -0.81, "hydrogen_bonds_accepted": 1, "angle_from_the_leaving_atom": 89}], "other_changing_bonds": [{"atoms": "O10–H22", "length_ang": 1.244, "bond_order": 0.38}, {"atoms": "O11–H22", "length_ang": 1.173, "bond_order": 0.45}]}, {"point": "intermediate 2", "what": "an adduct", "molecules": "GaSiH₁₀O₉⁻ + 2 H₂O", "free_energy_at_25_C_kJ_per_mol": {"ωB97M-V": 9.7, "PBE0-D3(BJ)": 20.1, "r²SCAN-D4": 4.9, "LC-ωPBE-D3(BJ)": 19.8, "ωB97M-V in C-PCM": 1.4}, "energy_without_thermal_terms_by_ωB97M-V_kJ_per_mol": -86.7, "centre": "Si6", "centre's_charge": 1.85, "centre's_neighbours": [{"atoms": "Si6–O5", "group": "O(Ga), which leaves", "length_ang": 1.642, "bond_order": 0.74, "charge": -1.04, "hydrogen_bonds_accepted": 0}, {"atoms": "Si6–O7", "group": "OH", "length_ang": 1.697, "bond_order": 0.68, "charge": -0.93, "hydrogen_bonds_accepted": 0, "angle_from_the_leaving_atom": 117}, {"atoms": "Si6–O8", "group": "OH", "length_ang": 1.707, "bond_order": 0.64, "charge": -0.9, "hydrogen_bonds_accepted": 1, "angle_from_the_leaving_atom": 122}, {"atoms": "Si6–O9", "group": "OH", "length_ang": 1.801, "bond_order": 0.52, "charge": -0.91, "hydrogen_bonds_accepted": 1, "angle_from_the_leaving_atom": 94}, {"atoms": "Si6–O10", "group": "OH", "length_ang": 1.823, "bond_order": 0.5, "charge": -0.89, "hydrogen_bonds_accepted": 1, "angle_from_the_leaving_atom": 92}]}, {"point": "saddle 4", "what": "Between the two ends of its descents, H16 moves from O10 to O11 and H22 moves from O11 to O5.", "unstable_mode_per_cm": "798i", "that_mode_mostly_changes": ["O11–H16", "O10–H16"], "free_energy_at_25_C_kJ_per_mol": {"ωB97M-V": 36.0, "PBE0-D3(BJ)": 31.2, "r²SCAN-D4": 16.5, "LC-ωPBE-D3(BJ)": 37.2, "ωB97M-V in C-PCM": 29.9}, "energy_without_thermal_terms_by_ωB97M-V_kJ_per_mol": -46.4, "centre": "Si6", "centre's_charge": 1.85, "centre's_neighbours": [{"atoms": "Si6–O5", "group": "O(Ga), which leaves", "length_ang": 1.759, "bond_order": 0.56, "charge": -0.98, "hydrogen_bonds_accepted": 1}, {"atoms": "Si6–O7", "group": "OH", "length_ang": 1.709, "bond_order": 0.64, "charge": -0.91, "hydrogen_bonds_accepted": 1, "angle_from_the_leaving_atom": 90}, {"atoms": "Si6–O8", "group": "OH", "length_ang": 1.708, "bond_order": 0.64, "charge": -0.91, "hydrogen_bonds_accepted": 1, "angle_from_the_leaving_atom": 90}, {"atoms": "Si6–O9", "group": "OH", "length_ang": 1.78, "bond_order": 0.56, "charge": -0.97, "hydrogen_bonds_accepted": 0, "angle_from_the_leaving_atom": 177}, {"atoms": "Si6–O13", "group": "OH", "length_ang": 1.701, "bond_order": 0.67, "charge": -0.93, "hydrogen_bonds_accepted": 0, "angle_from_the_leaving_atom": 91}], "other_changing_bonds": [{"atoms": "O5–H22", "length_ang": 1.381, "bond_order": 0.28}, {"atoms": "O10–H16", "length_ang": 1.186, "bond_order": 0.45}, {"atoms": "O11–H16", "length_ang": 1.238, "bond_order": 0.4}, {"atoms": "O11–H22", "length_ang": 1.091, "bond_order": 0.56}]}, "intermediate 1", "saddle 2", "the products' complex"], "barrier_at_25_C_kJ_per_mol": {"ωB97M-V": 106.8, "PBE0-D3(BJ)": 101.4, "r²SCAN-D4": 93.3, "LC-ωPBE-D3(BJ)": 100.3, "ωB97M-V in C-PCM": 116.2}}, "net_reaction": {"about": "That bond's reaction with the neutral reagent, between separate molecules in the continuum with no explicit water, each at 1 mol/L but for water, which is pure. Against eight measured equilibria, ωB97M-V's net reactions are 28 kJ/mol (109%) too favourable for the four in which HF replaces a borate's OH, and 6 (47%) off on average for the rest.", "smiles": "O + O[Si](O)(O)[O][Ga]([OH])([OH])<-[OH2] >> O[Si](O)(O)O + [OH][Ga]([OH])([OH])<-[OH2]", "free_energy_at_25_C_kJ_per_mol": {"ωB97M-V": 10.3, "PBE0-D3(BJ)": 12.4, "r²SCAN-D4": 11.9, "LC-ωPBE-D3(BJ)": 12.1, "CCSD(T)": 10.4, "ωB97M-V in C-PCM": 16.5}, "energy_without_thermal_terms_by_ωB97M-V_kJ_per_mol": 36.3}, "other_saddles_or_held_points": {"about": "These are the structures' own B3LYP-D4 energies, with no thermal terms, above the reactants' complex. None is on the paths above.", "list": [{"between": ["intermediate 2", "an adduct"], "is_a_saddle": true, "energy_kJ_per_mol": 126.8, "changing_bonds_ang": ["O–H 1.23", "O–H 1.18"]}, {"between": ["the products' complex", "an adduct"], "is_a_saddle": true, "energy_kJ_per_mol": 144.0, "changing_bonds_ang": ["O–H 1.90", "O–H 1.27", "O–H 1.15"]}]}, "starts_in_the_search": 8565, "series": ["Si(OH)₃ bound to a metal through O, in which what changes is the group that leaves", "Si(OH)₃–OGa(OH)₂(H₂O) with each etchant"], "structures_ang": {"the separate cluster": ["O 2.175 2.097 0.348", "Si 1.292 0.785 0.771", "O 1.664 0.654 2.360", "O 1.770 -0.565 -0.073", "O -0.274 0.920 0.463", "Ga -1.566 0.011 -0.479", "O -2.852 -0.854 0.489", "O -2.176 1.030 -1.864", "O -0.407 -1.412 -1.295", "H 2.099 2.431 -0.558", "H 1.258 -0.062 2.871", "H 2.695 -0.855 -0.067", "H -2.488 -1.242 1.300", "H -3.017 0.698 -2.213", "H 0.519 -1.312 -0.933", "H -0.692 -2.325 -1.120"], "the reactants' complex": ["O 2.350 -1.486 -0.663", "Ga 1.489 -0.015 0.086", "O 2.520 1.501 0.404", "O 0.677 -0.651 1.653", "O 0.184 0.632 -1.050", "Si -1.327 0.311 -1.489", "O -2.309 0.147 -0.177", "O -1.442 -1.044 -2.408", "O -1.971 1.543 -2.379", "O -1.217 1.272 2.036", "O 0.631 3.264 1.308", "O -1.320 -2.366 1.016", "O 0.114 -3.002 -1.314", "H 2.874 -1.242 -1.441", "H 3.232 1.341 1.042", "H -0.542 0.548 2.058", "H 1.317 -0.883 2.341", "H -2.000 0.628 0.638", "H -0.877 -1.803 -2.105", "H -1.544 1.752 -3.223", "H -0.678 2.056 1.780", "H 1.359 2.674 0.979", "H 0.374 3.793 0.538", "H -0.566 -1.811 1.345", "H -1.913 -1.697 0.625", "H 0.965 -2.530 -1.135", "H -0.380 -2.931 -0.464"], "saddle 1": ["O -1.234 2.744 -0.607", "Ga -0.626 1.067 -1.140", "O 0.770 1.096 -2.374", "O -2.160 0.204 -1.748", "O 0.095 0.148 0.315", "Si -0.505 -1.210 1.097", "O -0.750 -2.581 0.136", "O -2.197 -0.755 0.934", "O -0.671 -1.228 2.779", "O 3.171 0.071 -1.870", "O 1.249 -1.778 1.391", "O -2.680 1.879 1.643", "O 2.525 0.156 0.669", "H -0.501 3.324 -0.350", "H 0.635 1.731 -3.093", "H 2.282 0.447 -2.139", "H -1.943 -0.503 -2.373", "H 0.066 -3.090 0.028", "H -2.435 -0.608 -0.003", "H -1.572 -1.008 3.056", "H 3.204 -0.816 -2.260", "H 2.202 -0.803 1.044", "H 1.382 -2.137 2.279", "H -2.530 0.916 1.472", "H -2.195 2.307 0.901", "H 2.907 0.033 -0.258", "H 1.510 0.392 0.471"], "intermediate 1": ["O -0.230 2.397 1.742", "Ga 0.908 1.543 0.537", "O 1.822 2.807 -0.453", "O 1.906 0.449 1.665", "O -0.214 0.511 -0.614", "Si 0.434 -0.824 -1.710", "O -0.535 -0.268 -2.969", "O -0.279 -1.932 -0.642", "O 1.929 -0.141 -1.345", "O 0.104 -1.567 2.094", "O -1.793 0.373 2.710", "O 1.181 -2.032 -2.711", "O -2.779 0.334 0.180", "H -0.785 3.060 1.306", "H 2.243 2.371 -1.208", "H 0.817 -0.882 2.029", "H 2.608 0.013 1.160", "H -1.088 0.491 -2.738", "H -0.112 -2.851 -0.898", "H 2.678 -0.576 -1.774", "H -1.169 -0.381 2.576", "H -2.561 0.294 1.149", "H -1.251 1.162 2.447", "H 0.573 -2.489 -3.307", "H -0.095 -1.756 1.148", "H -3.144 -0.538 -0.033", "H -1.168 0.434 -0.340"], "saddle 2": ["O -2.095 1.227 -0.274", "Ga -1.559 -0.537 -0.010", "O -2.392 -1.040 1.578", "O -1.871 -1.656 -1.467", "O 0.298 -0.727 0.137", "Si 1.851 -0.927 -1.481", "O 2.588 -1.814 -0.289", "O 0.645 -1.576 -2.381", "O 1.851 0.741 -1.318", "O 0.246 2.633 -0.075", "O 0.935 1.127 2.183", "O -1.446 0.582 3.514", "O 3.131 -1.109 -2.574", "H -2.425 1.363 -1.175", "H -2.170 -1.949 1.827", "H -0.646 2.208 -0.151", "H -2.561 -1.322 -2.058", "H 2.035 -1.911 0.500", "H -0.297 -1.607 -2.067", "H 2.572 1.161 -1.812", "H 0.703 1.799 1.503", "H 0.627 -0.148 0.861", "H 0.829 2.007 -0.561", "H -2.034 1.351 3.554", "H -1.848 -0.016 2.825", "H 2.931 -0.854 -3.484", "H 0.103 0.993 2.696"], "the products' complex": ["O 0.964 -1.661 2.531", "Ga -0.230 -0.562 1.615", "O 0.562 1.074 1.140", "O -1.813 -0.132 2.483", "O -0.641 -1.487 0.047", "Si -0.632 1.199 -2.195", "O -1.324 1.925 -3.490", "O -1.724 0.068 -1.739", "O -0.392 2.308 -1.015", "O 2.517 0.238 -0.593", "O 2.774 -2.276 0.595", "O -3.437 0.881 0.465", "O 0.788 0.517 -2.641", "H 1.373 -1.214 3.288", "H 0.776 1.626 1.907", "H 2.401 -3.030 0.115", "H -2.230 -0.910 2.882", "H -0.846 2.646 -3.926", "H -1.346 -0.605 -1.085", "H -2.889 0.520 1.203", "H 1.925 0.627 0.096", "H 0.142 -1.921 -0.325", "H 2.140 -2.109 1.343", "H -0.049 1.937 -0.152", "H -2.927 0.659 -0.339", "H 1.470 0.372 -1.926", "H 2.646 -0.689 -0.282"], "saddle 3": ["O -0.593 3.259 -2.027", "Ga -0.642 1.059 0.979", "O -1.764 2.501 1.208", "O 0.929 1.102 1.970", "O -0.378 0.840 -0.833", "Si -0.054 -0.469 -1.792", "O 1.047 0.402 -2.855", "O -1.013 -0.880 -3.117", "O 1.148 -1.565 -1.276", "O -1.253 -1.483 -0.779", "O -1.485 -0.598 1.445", "O 2.052 -1.298 1.359", "O 0.058 -2.262 2.937", "H -0.503 2.363 -1.607", "H -1.832 2.755 2.140", "H 1.731 -1.442 0.438", "H 0.860 -2.004 2.410", "H 1.605 1.034 -2.382", "H -0.665 -0.497 -3.935", "H 1.977 -1.417 -1.754", "H -1.139 -2.441 -0.855", "H -1.408 -1.136 0.405", "H -0.973 -1.154 2.089", "H 1.421 1.924 1.825", "H -1.144 3.757 -1.405", "H 0.251 -1.981 3.844", "H 1.766 -0.372 1.568"], "intermediate 2": ["O 0.078 2.693 0.372", "Ga -0.803 0.907 1.213", "O -2.221 1.885 1.909", "O 0.708 0.619 2.284", "O -0.938 0.268 -0.501", "Si -0.468 -1.055 -1.352", "O -1.513 -1.578 -2.583", "O 0.991 -1.871 -1.006", "O 0.447 -0.108 -2.580", "O -1.275 -2.179 -0.165", "O -1.617 -0.870 1.976", "O 1.812 -1.799 1.652", "O 1.865 1.767 -1.347", "H 0.787 2.417 -0.285", "H -2.140 2.819 1.669", "H 1.542 -1.884 0.710", "H 1.346 1.064 -1.848", "H -2.205 -2.156 -2.233", "H 1.721 -1.573 -1.569", "H -0.143 0.397 -3.155", "H -0.887 -3.064 -0.132", "H -1.489 -1.517 1.186", "H -1.103 -1.229 2.716", "H 1.367 1.316 2.156", "H 0.518 3.268 1.019", "H 2.181 2.386 -2.022", "H 1.439 -0.921 1.916"], "saddle 4": ["O -0.799 -1.720 -2.069", "Ga 0.527 -0.649 -1.285", "O 0.099 1.100 -1.816", "O 2.208 -1.210 -1.839", "O 0.441 -0.662 0.579", "Si 1.559 0.269 1.567", "O 0.999 1.705 0.827", "O 2.879 -0.544 0.849", "O 2.638 1.274 2.564", "O -2.956 -0.834 -0.978", "O -1.947 -0.637 1.212", "O -2.502 1.567 -1.989", "O 0.883 -0.372 2.990", "H -0.600 -2.665 -1.990", "H 0.374 1.633 -1.043", "H -2.521 -0.714 0.118", "H 2.759 -1.086 -1.042", "H 1.439 2.490 1.183", "H 3.723 -0.179 1.150", "H 2.955 0.816 3.354", "H -2.181 -1.299 -1.455", "H -0.885 -0.620 0.962", "H -2.156 0.223 1.610", "H -2.735 1.671 -2.924", "H -1.505 1.421 -1.973", "H 0.234 -1.066 2.814", "H -2.931 0.090 -1.375"]}, "run_times": ["search by a learned potential (OrbMol-v2) plus a model of solvation (27 atoms): 575 s on 32 vCPUs (AMD EPYC).", "convergence of saddles, with the descents to their ends, by B3LYP-D4 in C-PCM water, in PySCF, 10 runs (27 atoms): 404 to 1,016 s each on 16 vCPUs (AMD EPYC, Intel Xeon).", "relaxation of the lowest candidates by B3LYP-D4 in C-PCM water, in PySCF, 5 runs (27 atoms): 56 to 505 s each on 16 vCPUs (AMD EPYC, Intel Xeon).", "search by a learned potential (OrbMol-v2) plus a model of solvation, 5 runs (11 to 27 atoms): 147 to 1,183 s each on 16 vCPUs (AMD EPYC).", "vibrations by B3LYP-D4 in C-PCM water, in PySCF, 11 runs (27 atoms): 565 to 991 s each on 32 vCPUs (AMD EPYC, Intel Xeon).", "def2-TZVPD single points in PySCF, in four functionals in SMD water, and in ωB97M-V also in C-PCM and a vacuum, 16 runs (27 atoms): 554 to 914 s each on 8 vCPUs (AMD EPYC, Intel Xeon).", "relaxation of the lowest candidates by B3LYP-D4 in C-PCM water, in PySCF (16 atoms): 218 s on 8 vCPUs (AMD EPYC).", "vibrations by B3LYP-D4 in C-PCM water, in PySCF (16 atoms): 233 s on 16 vCPUs (AMD EPYC).", "relaxation of the lowest candidates by B3LYP-D4 in C-PCM water, in PySCF, 4 runs (3 to 11 atoms): 17 to 134 s each on 4 vCPUs (AMD EPYC).", "vibrations by B3LYP-D4 in C-PCM water, in PySCF, 4 runs (3 to 11 atoms): 7 to 166 s each on 4 vCPUs (AMD EPYC).", "search by a learned potential (OrbMol-v2) plus a model of solvation, 3 runs (3 to 10 atoms): 10 to 220 s each on 4 vCPUs (AMD EPYC).", "def2-TZVPD single points in PySCF, in four functionals in SMD water, and in ωB97M-V also in C-PCM and a vacuum, 5 runs (3 to 16 atoms): 18 to 348 s each on 4 vCPUs (AMD EPYC, Intel Xeon)."]}